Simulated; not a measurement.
{"formula": "Mg8B5N10I", "space_group": "Imma", "property": "refractive index and optical absorption", "method": {"name": "r²SCAN by independent particles, moved to HSE06's gap, without excitons, local fields, phonons or spin–orbit coupling", "program": "dft", "known_error": "In our tests on 54 crystals with direct gaps over 1.2 eV, it missed the refractive index measured below the gap by 3% on average, while Abbe numbers were about a quarter too high, and absorption near the edge was often only half the measured."}, "notes": ["Local fields, which are strong in a molecule or a molecular ion, would lower the index most along its bonds, and can halve the birefringence. If p, d or f levels of I form a band edge, spin–orbit coupling mixes them, which can brighten a weak or forbidden transition, though not one that parity forbids, and can shrink the spread between polarisations.", "The onsets share the error of HSE06's gap. In our tests on 150 semiconductors to which it gave 1 to 4 eV, HSE06 missed the measured gap by 0.3 eV on average, and was up to about 1 eV too narrow in ionic ones.", "The remaining notes are on the crystal's structure and ground state.", "The gap in r²SCAN is typically 20 to 30% too narrow, by our tests."], "values": {"refractive_index_at_long_wavelengths": 1.81, "electronic_permittivity": 3.26, "refractive_index_at_589_nm": 1.84, "refractive_index_at_589_nm_by_polarisation": {"along a": 2.01, "along b": 1.75, "along c": 1.75}, "birefringence_at_long_wavelengths": 0.243, "birefringence_at_589_nm": 0.259, "abbe_number": 34, "onset_of_direct_absorption_at_1_per_μm_eV": 4.95, "onset_above_band_gap_eV": 1.02, "onset_of_direct_absorption_at_10_per_μm_eV": 6.04, "direct_absorption_at_589_nm_per_μm": 0, "efficiency_of_an_ideal_solar_cell_0.5_μm_thick_by_direct_absorption_percent": 0.0}, "structure": {"cell": {"a": 9.347, "b": 13.526, "c": 11.18}, "sites": [["Mg", "8f", 0.2487, 0, 0], ["Mg", "8g", 0.25, 0.0657, 0.25], ["Mg", "8g", 0.25, 0.6452, 0.25], ["Mg", "8i", 0.2039, 0.25, 0.0252], ["B", "4e", 0, 0.25, 0.8463], ["B", "8h", 0, 0.0443, 0.6481], ["B", "8h", 0, 0.1138, 0.0994], ["N", "8i", 0.1425, 0.25, 0.8492], ["N", "16j", 0.1424, 0.0432, 0.65], ["N", "16j", 0.1431, 0.1152, 0.0972], ["I", "4e", 0, 0.25, 0.4031]], "relaxed_in": "r²SCAN", "starting_structure": "a measured one from the Crystallography Open Database"}, "ground_state": {"method": "r²SCAN", "program": "dft", "energy_above_hull_meV_per_atom": 13, "magnetic_order": "none"}, "notes_on_the_results": {"notes": ["Every transition is moved up by 0.75 eV, which makes the least direct gap 3.96 eV, as in HSE06. The band gap in HSE06 is 3.93 eV, and without phonons nothing is absorbed between the two.", "The transition across r²SCAN's least direct gap, at Γ, is forbidden or nearly so: its Kane energy 2|p|²/m is under 0.01 eV. The first transition at that point whose mean Kane energy is 1 eV or more lies 1.00 eV higher.", "Direct absorption that is under 1 per μm, but can still matter in a thick piece, begins at the least direct gap of 3.96 eV.", "Some polarisation reaches 1 per μm at 4.84 eV, and at 5.33 eV all of them do, a spread of 0.49 eV. By axis, it is first reached at 5.33 eV along a, 4.84 eV along b and 5.02 eV along c.", "Up to 11 eV, the mean ε₂, smoothed by 0.1 eV, has a peak of 5.6 at 8.4 eV."]}, "run_times": {"this_property": ["HSE06 single point with band energies (48 atoms, 2×2×2 k-mesh, bands at 1 k-point): 24 s on 16 vCPUs (AMD EPYC).", "r²SCAN single point with independent-particle optics (48 atoms, 3×3×3 k-mesh, 310 bands, k·p interpolation between the k-points): 69 s on 16 vCPUs (AMD EPYC).", "r²SCAN single point with independent-particle optics (48 atoms, 3×3×3 k-mesh, 1 k-point for the optics, 76 empty bands): 22 s on 16 vCPUs (AMD EPYC).", "Together these used 31 vCPU-minutes."]}}